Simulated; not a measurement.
{"formula": "Ba2La2NiTe2O12", "space_group": "R-3", "property": "surface energy and band edges", "of": {"face": "(1 0 -1 7)", "termination": "O, with O at 0.23 Å, half a plane of Ni at 1.06 Å, BaLa at 1.18 Å, TeO at 1.36 Å, O at 1.64 Å and O at 2.24 Å beneath it as cut"}, "method": {"name": "r²SCAN+U (U = 2.4 eV on Ni) on a slab", "program": "dft", "known_error": "Magnets with a gap are untested, and on ten faces of other crystals ionisation energies were on average 0.8 eV too low in r²SCAN and 0.4 eV off in HSE06, and up to 1.7 and 1.1 too low. No slab in those tests had a U."}, "notes": ["The slab was started in the crystal's magnetic order, and no other was tried at the face.", "The band edges are the crystal's own, and leave out the face's states in the gap.", "The moments are sizes, for each element's outermost atoms, however deep those lie. Each is within a sphere whose radius is about 0.4 of its atom's shortest bond, so a change in that bond at the face changes the value by that alone.", "The cut isn't flat, but goes round some atoms.", "The cut breaks 19.0 Ba–O (2.70 to 3.28 Å), 4.8 La–O (2.52 to 2.60 Å) and 3.6 Ni–O (2.09 Å) bonds per nm², for the two new faces together.", "With a U, the d or f electrons at a face may have several states, and no other was sought.", "The slab is bare and stoichiometric. A learned potential (PET-OMat) chose its cut and starting positions, from which r²SCAN+U relaxed it, with its middle held. A reconstruction may have been missed.", "The values leave out spin–orbit coupling.", "The remaining notes are on the crystal's structure and ground state.", "In our tests on oxides of divalent Mn or Ni, the gap in r²SCAN with a U was mostly too narrow, by up to 1.8 eV.", "r²SCAN+U can choose the wrong magnetic order, or give one to a crystal that really has none."], "caution": "Some of these results are doubtful; see the notes after them.", "values": {"surface_energy_J_per_m2": 0.92, "ionisation_energy_eV": 5.97, "electron_affinity_eV": 2.31, "gap_at_face_eV": 2.81, "filled_surface_states_above_valence_top_eV": 0.17, "empty_surface_states_below_conduction_bottom_eV": 0.68, "tensile_surface_stress_averaged_over_directions_N_per_m": 0.7, "outer_atoms_move_out_from_slab_middle_A": {"O": -0.11}, "moment_within_spheres_of_topmost_atoms_μB": {"Ni": 1.5}, "their_moment_within_spheres_in_the_crystal_μB": {"Ni": 1.71}}, "structure": {"cell": {"a": 5.701, "c": 27.695}, "sites": [["Ba", "6c", 0, 0, 0.1361], ["La", "6c", 0, 0, 0.2896], ["Ni", "3a", 0, 0, 0], ["Te", "6c", 0, 0, 0.4147], ["O", "18f", -0.0033, 0.4607, 0.8846], ["O", "18f", 0.027, 0.5727, 0.296]], "relaxed_in": "r²SCAN+U (U = 2.4 eV on Ni)", "starting_structure": "a calculated one from the Open Quantum Materials Database", "slab": {"atoms": 228, "thickness_A": 18.5, "surface_cell": {"a": 11.4, "b": 15.04, "gamma": 100.9}}}, "ground_state": {"method": "r²SCAN+U", "program": "dft", "energy_above_hull_meV_per_atom": 0, "magnetic_order": "antiferromagnetic"}, "notes_on_the_results": {"notes": ["A calculation of the band edges in HSE06 failed.", "The surface stress isn't converged with thickness: a thinner slab gives 0.3 N/m.", "Another cut of this face gives 1.0 J/m²."]}, "run_times": {"this_property": ["The learned potential PET-OMat, first guess at the structure, which DFT may not use (38 atoms): 10 s on 4 vCPUs (AMD EPYC).", "The learned potential PET-OMat, screening and relaxations of candidate slabs, 5 runs: from 8 s (at most 96 atoms) to 21 min (at most 200 atoms, 8 faces) on 16 vCPUs, summing to 33 min.", "r²SCAN+U relaxation in a fixed cell, 6 runs (spin-polarised, cell with vacuum): from 57 s (76 atoms, 6 k-points, 5 steps) to 8.1 min (152 atoms, 4 k-points, 7 steps) on 16 vCPUs (AMD EPYC), summing to 25 min.", "r²SCAN+U relaxation in a fixed cell, 2 runs (228 atoms, 4 k-points, spin-polarised, cell with vacuum): 10 min (6 steps) and 17 min (8 steps) on 32 vCPUs (AMD EPYC).", "r²SCAN+U single point, 14 runs (spin-polarised): from 20 s (38 atoms, 36 k-points) to 9.9 min (228 atoms, 4 k-points, cell with vacuum) on 16 vCPUs (AMD EPYC), summing to 38 min.", "r²SCAN+U single point (228 atoms, 4 k-points, spin-polarised, cell with vacuum): 6.0 min on 32 vCPUs (AMD EPYC).", "r²SCAN+U single point with band energies, 4 runs (spin-polarised): from 15 s (38 atoms, 12 k-points, bands at 1 k-point) to 11 min (114 atoms, 12 k-points, bands at 22 k-points, cell with vacuum) on 16 vCPUs (AMD EPYC), summing to 16 min.", "r²SCAN+U single point with band energies, 2 runs (228 atoms, 4 k-points, bands at 14 k-points, spin-polarised, cell with vacuum): 9.1 to 17 min each on 32 vCPUs (AMD EPYC).", "HSE06 single point with band energies (38 atoms, 12 k-points, bands at 3 k-points, spin-polarised): 1.9 min on 16 vCPUs (AMD EPYC).", "HSE06 single point, 2 runs (76 atoms, 6 k-points, spin-polarised, cell with vacuum): 1.7 to 2.0 h each on 32 vCPUs (AMD EPYC).", "HSE06 single point, out of memory, 2 runs (152 atoms, 2 k-points, spin-polarised, cell with vacuum): 20 to 39 s each on 16 vCPUs (AMD EPYC).", "Together these used 182 vCPU-hours.", "These runs were for 4 cuts of its faces together."]}}